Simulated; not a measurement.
{"formula": "MgZr5Ru4", "space_group": "P4/mmm", "property": "relaxed structure and formation energy", "method": {"name": "r²SCAN", "program": "dft", "known_error": "On alloys and other crystals with few anions or none in our tests, it missed measured formation enthalpies by 0.05 eV per atom and volumes by 1.5% on average. Its competing phases and elements may have used any of our builds. Put on one zero, their energies agreed within 0.13 meV per atom in nine of ten, but about one magnetic run in fifty ended in another state."}, "notes": ["A learned potential took the relaxation's first steps, and DFT finished it. No distortion of lower symmetry was looked for, except any that an order of spins or orbitals brings, so the crystal may be unstable against one.", "The hull is built from a list of measured and predicted phases of these elements, in the same method. Most of those were relaxed by a learned potential and then loosely by DFT, which in a few left the potential's cell as it was.", "In our tests the cohesive energies of 22 transition metals missed by 0.4 eV per atom on average, and a compound carries its elements' errors in proportion.", "The states at the Fermi level are averaged over about 0.1 eV.", "A label such as Zr1 counts that element's sites, in the structure's order.", "The formation energy is relative to hcp Mg, ω-Zr (lower in r²SCAN than its usual form) and hcp Ru.", "Our list of phases has no other structure of this formula, so none was compared."], "caution": "Some of these results are doubtful; see the notes after them.", "structure": {"cell": {"a": 3.272, "c": 16.968}, "sites": [["Mg", "1a", 0, 0, 0], ["Zr", "1d", 0.5, 0.5, 0.5], ["Zr", "2h", 0.5, 0.5, 0.1173], ["Zr", "2h", 0.5, 0.5, 0.3082], ["Ru", "2g", 0, 0, 0.2117], ["Ru", "2g", 0, 0, 0.4042]], "relaxed_in": "r²SCAN", "before_relaxation": {"source": "a calculated one from the Alexandria database", "space_group": "P4/mmm", "cell": {"a": 3.287, "c": 16.99}, "sites": [["Mg", "1a", 0, 0, 0], ["Zr", "1d", 0.5, 0.5, 0.5], ["Zr", "2h", 0.5, 0.5, 0.1154], ["Zr", "2h", 0.5, 0.5, 0.307], ["Ru", "2g", 0, 0, 0.2102], ["Ru", "2g", 0, 0, 0.4037]]}}, "values": {"formation_energy_eV_per_atom": -0.542, "energy_above_hull_meV_per_atom": 38, "cohesive_energy_eV_per_atom": 6.08, "band_gap_eV": 0.0, "states_at_fermi_level_per_eV_per_atom": 0.26, "unenhanced_sommerfeld_coefficient_mJ_per_K2_per_mol_of_atoms": 0.62, "density_g_per_cm3": 8.09, "volume_Å3_per_atom": 18.17, "magnetic_order": "antiferromagnetic", "kind_of_order_is_decided_in_this_method": false, "net_moment_μB_per_formula_unit": 0.0, "dimensions_of_bonding": 3, "is_polar": false, "nearest_neighbours_Å": {"Zr–Ru": 2.81, "Mg–Zr": 3.05}, "neighbours": {"Mg": "8 Zr at 3.05 Å and 4 Mg at 3.27 Å", "Zr1": "8 Ru at 2.83 Å and 6 Zr (2 at 3.25 and 4 at 3.27 Å)", "Zr2": "4 Ru at 2.81 Å, 4 Mg at 3.05 Å and 5 Zr (1 at 3.24 and 4 at 3.27 Å)", "Zr3": "8 Ru at 2.83 Å and 6 Zr (1 at 3.24, 1 at 3.25 and 4 at 3.27 Å)", "Ru1": "8 Zr (4 at 2.81 and 4 at 2.83 Å) and 5 Ru at 3.27 Å", "Ru2": "8 Zr at 2.83 Å and 6 Ru (1 at 3.25 and 5 at 3.27 Å)"}, "shortest_distances_of_other_pairs_Å": {"Mg–Ru": 3.59}, "lowest_mixture_of_other_formulas": [{"formula": "ZrRu", "space_group": "Pm-3m", "share_of_atoms": 0.8, "formation_energy_eV_per_atom": -0.72, "structure_is_from": "the Materials Project"}, {"formula": "MgZr", "space_group": "P4/nmm", "share_of_atoms": 0.2, "formation_energy_eV_per_atom": -0.023, "structure_is_from": "OQMD"}], "energy_above_that_mixture_meV_per_atom": 38}, "notes_on_the_results": {"notes": ["The magnetic order is undecided, since the lowest states are too close to rank with confidence. Only some starts reach its moments, and DFT often gives such a metal moments that the real one lacks, so this one's may not be real.", "Its electrons could fill whole bands, but these overlap the next by at least 0.88 eV."]}, "run_times": {"relaxation_and_ground_state": ["The learned potential PET-MAD, first guess at the structure, which DFT may not use (10 atoms): 16 s on 4 vCPUs (AMD EPYC).", "r²SCAN single point, 7 runs (10 atoms): from 9 s (256 k-points, light settings) to 30 s (256 k-points, spin-polarised, light settings) on 4 vCPUs (AMD EPYC), summing to 2.1 min.", "r²SCAN single point, 11 runs (spin-polarised): from 10 s (20 atoms, 128 k-points, light settings) to 23 s (10 atoms, 484 k-points) on 16 vCPUs, summing to 3.1 min.", "r²SCAN relaxation, 3 runs (10 atoms): from 14 s (484 k-points, 6 steps) to 29 s (484 k-points, spin-polarised, 5 steps) on 16 vCPUs (AMD EPYC), summing to 58 s.", "r²SCAN single point with band energies (10 atoms, 484 k-points, bands at 141 k-points, spin-polarised): 55 s on 16 vCPUs (AMD EPYC).", "Together these used 89 vCPU-minutes."]}}